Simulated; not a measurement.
{"molecule": "B(SH)", "what": "The cross section and rate for the ionisation of (sulfanyl)boron by electrons, with its polarisability, in the gas", "formula": "HBS", "ligands": {"SH": "sulfanyl"}, "about": "Each species is calculated as one molecule in vacuum, in its lowest form found. Molecules are chosen to fill series, and some have never been made.", "series": ["The ions of M(SH), in the gas", "The ions of BX, in the gas", "The ions of B(SH)ₙ, in the gas"], "method": {"structure": "The lowest form found of the neutral, a singlet, from starts that the learned potential OrbMol-v2 proposed. It was relaxed in ωB97X-D3(BJ), in PySCF.", "cross_section": "The binary-encounter-Bethe (BEB) model of Kim and Rudd (Phys. Rev. A 50, 3954), a formula with no fitted constant, on the binding and kinetic energies of Hartree–Fock orbitals from PySCF 2.15.1. Those are in def2-TZVP. The level with the largest share (99%) of the orbital that ωB97X-D3(BJ)'s ion lacks is moved to ωB97M-V's vertical ionisation energy, as is any that lies above that, and the others keep Hartree–Fock's energies, which are often too deep. The rates depend strongly on those levels, so they're rougher than the peak. It's the total over all the ions that a collision gives, but leaves out excitation followed by autoionisation. Orbitals of like energies are listed together. Atoms beyond Ne have that basis uncontracted, and SBKJC core potentials, after Huo and Kim (Chem. Phys. Lett. 319, 576). Ionisation from those cores is left out.", "on_G₀W₀'s_levels": "The same sum, on ωB97X-D3(BJ)'s orbitals in that basis, with their binding energies from PySCF's G₀W₀ (density-fitted, by analytic continuation), and with no level moved. Each estimates a band of the photoelectron spectrum, without spin–orbit coupling, though beyond about 20 eV a real band often breaks up into satellites. Levels that DFT puts deeper than 40 eV only keep DFT's energies, and are marked so. A level's make-up is Löwdin's, in the free atoms' orbitals.", "dipole_and_polarisability": "ωB97M-V without its VV10 term, in PySCF, with all electrons in x2c-TZVPPall and diffuse functions. The polarisability is the electronic part alone, from the dipole in small static fields."}, "checks_against_measurements": ["On 13 measured peak cross sections of main-group molecules (etchants, CO2 and halides of Si, Ga, Ge and Sn), BEB on Hartree–Fock's levels is off by a mean of 1.54 Å² (20.6%), and it misses the limits that were set beforehand (20% in values, 50% in their differences, and 85% of those with the right sign). Its mean signed error is -9.8%, and its largest is 3.71 Å². Its differences between related molecules are 38% off, and 10 of the 11 that are clearly not zero have the right sign. On those 13, BEB on G₀W₀'s levels is off by 22.7%, and misses the limits too. On 7 more (alcohols, oxides of nitrogen and C2H2), which are too few to judge, the two are off by 12.5% and 20.6%, or 16.1% and 19.5% with a rough value for SiMe4.", "The rates, and the cross sections away from the peak, aren't checked.", "On 240 measured photoelectron bands up to 20 eV, of 50 small closed-shell molecules with no metal (matched in order), G₀W₀ is off by a mean of 0.24 eV (1.6%) and at most 1.0 eV, which passes the limit of 3% that was set beforehand. On 58 measured first bands of closed shells, many with heavy atoms, G₀W₀ is off by a mean of 0.15 eV (1.3%) and at most 0.5 eV, which passes the limit of 3% that was set beforehand. Radicals' aren't checked.", "On 16 measured polarisabilities (of hydrides, halides, three metallocenes and OsO4), ωB97M-V is off by a mean of 0.31 Å³ (3.6%), which passes the limit of 6% that was set beforehand, as do its trends. It had no case like this one, so this counts as unchecked."], "vertical_ionisation_energy_eV": {"ωB97M-V": 9.3, "PBE0-D3(BJ)": 9.08, "r²SCAN-D4": 8.91, "B2GP-PLYP-D3(BJ)": 9.11, "CCSD(T)": 9.32}, "Hartree–Fock_orbitals_[binding_eV,kinetic_eV,electrons]": [[9.5, 22.6, 2, "moved to the ionisation energy"], [11.6, 17.4, 2], [15.1, 19.6, 2], [16.8, 23.2, 2], [27.8, 13.2, 2], [209.4, 297.3, 2]], "BEB_cross_section_Å²": {"10 eV": 0.134, "12 eV": 0.573, "15 eV": 1.45, "20 eV": 2.94, "30 eV": 4.76, "50 eV": 5.97, "70 eV": 6.02, "100 eV": 5.61, "200 eV": 4.18, "500 eV": 2.34, "1000 eV": 1.39}, "its_peak": {"eV": 61, "Å²": 6.06}, "BEB_rate_coefficient_for_Maxwellian_electrons_m³_per_s": {"kT = 2 eV": {"value": 2.8e-16, "with_the_methods'_highest_and_lowest_ionisation_energies": [2.8e-16, 3.5e-16]}, "kT = 3 eV": {"value": 2e-15, "with_the_methods'_highest_and_lowest_ionisation_energies": [1.9e-15, 2.3e-15]}, "kT = 5 eV": {"value": 1.1e-14, "with_the_methods'_highest_and_lowest_ionisation_energies": [1.1e-14, 1.2e-14]}, "kT = 10 eV": {"value": 5e-14, "with_the_methods'_highest_and_lowest_ionisation_energies": [5e-14, 5.3e-14]}}, "on_G₀W₀'s_levels": {"G₀W₀_levels_[binding_eV,kinetic_eV,electrons,make-up]": [[9.4, 23.5, 2, "47% B 2s, 32% B 2p"], [11.6, 17.8, 2, "84% S 3p"], [14.7, 20.2, 2, "62% S 3p"], [16.2, 23.4, 2, "52% S 3p, 22% B 2s"], [24.2, 13.4, 2, "63% S 3s"], [188.8, 296.6, 2, "100% B 1s", "DFT's"]], "BEB_cross_section_Å²": {"10 eV": 0.113, "12 eV": 0.541, "15 eV": 1.42, "20 eV": 2.97, "30 eV": 4.89, "50 eV": 6.14, "70 eV": 6.2, "100 eV": 5.78, "200 eV": 4.3, "500 eV": 2.4, "1000 eV": 1.43}, "its_peak": {"eV": 61, "Å²": 6.24}, "BEB_rate_coefficient_for_Maxwellian_electrons_m³_per_s": {"kT = 2 eV": 2.7e-16, "kT = 3 eV": 1.9e-15, "kT = 5 eV": 1.1e-14, "kT = 10 eV": 5.1e-14}, "agreement": "Its first level, at 9.38 eV, is 1% above ωB97M-V's vertical ionisation energy. Its peak is 3% above that on Hartree–Fock's levels, and its rate at kT = 3 eV is 2% below theirs."}, "in_ωB97M-V": {"dipole_moment_D": 2.05, "mean_polarisability_Å³": 6.25}, "atoms_in_ωB97X-D3(BJ)_Å": "B 0.000 0.000 0.000; S -0.982 0.998 -1.136; H 0.186 1.537 -1.539", "run_times": ["ωB97X-D3(BJ) relaxations of a neutral species, with its vibrations, and its single points in four functionals and with spin–orbit coupling, and its ions at that structure, its Hartree–Fock orbitals and its dipole in small fields, in PySCF (3 atoms): 104 s on 4 vCPUs (AMD EPYC).", "ωB97X-D3(BJ) single points of a neutral and its cation, with the neutral's Hartree–Fock orbitals and G0W0 levels, in PySCF (3 atoms): 10 s on 4 vCPUs (AMD EPYC)."]}